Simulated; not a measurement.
{"formula": "AgBiCr4O14", "space_group": "I4", "property": "piezoelectric response", "method": {"name": "r²SCAN, from the Berry phases and stresses of strained cells, the Born charges and the vibrations at Γ, at 0 K", "program": "dft", "known_error": "In our tests of r²SCAN on three crystals like wurtzite, d₃₃ was 2 to 20% from the measured one, and a soft crystal's coefficients, or those whose electrons' and atoms' parts largely cancel, can be much further off."}, "notes": ["The values leave out spin–orbit coupling.", "The remaining notes are on the crystal's structure and ground state.", "With spin–orbit coupling a gap in r²SCAN is usually too narrow, so it needn't be nearer the real one than the gap without."], "caution": "Some of these results are doubtful; see the notes after them.", "values": {"largest_longitudinal_e_C_per_m2": null, "largest_longitudinal_d_pC_per_N": null, "largest_shear_d_pC_per_N": null, "size_of_hydrostatic_d_pC_per_N": null, "largest_longitudinal_g_mV_m_per_N": null, "largest_thickness_coupling_k2_percent": null, "largest_shear_thickness_coupling_k2_percent": null, "largest_clamped_film_e31f_C_per_m2": null, "largest_harvesting_figure_GPa": null, "e_C_per_m2": null, "d_pC_per_N": null}, "structure": {"cell": {"a": 8.537, "c": 8.056}, "sites": [["Ag", "2a", 0, 0, -0.0075], ["Bi", "2a", 0, 0, 0.4107], ["Cr", "8c", 0.1205, 0.3379, 0.7104], ["O", "4b", 0, 0.5, 0.1861], ["O", "8c", 0.0724, 0.246, 0.8743], ["O", "8c", 0.0991, 0.2256, 0.5491], ["O", "8c", 0.1031, 0.8015, 0.2227]], "relaxed_in": "r²SCAN", "starting_structure": "a measured one from the Crystallography Open Database"}, "ground_state": {"method": "r²SCAN", "program": "dft", "energy_above_hull_meV_per_atom": 0, "magnetic_order": "none"}, "notes_on_the_results": {"notes": ["No reliable coefficients were found. The lowest vibration at Γ has a frequency of 22i cm⁻¹, which is within its error of zero, so the calculation can't tell whether the crystal would distort. That vibration's kinetic energy is 84% O and 16% Cr.", "The remaining notes are on the crystal's structure and ground state.", "Without spin–orbit coupling, a wide gap in r²SCAN of an oxide of Bi is typically within about 10% of the measured edge of absorption."]}, "run_times": {"this_property": ["r²SCAN DFPT Γ-point phonons, permittivity and Born charges with their ground state (20 atoms, 4×4×4 k-mesh, further k-points of its own for the field's response): 75 s on 16 vCPUs (AMD EPYC)."]}}